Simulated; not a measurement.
{"formula": "YVO4", "space_group": "Cmcm", "property": "point defect", "of": {"defect": "Y on V's site"}, "method": {"name": "r²SCAN supercell at one k-point, searched from several starting structures in PBEsol, corrected for its size, and set against HSE06's band edges", "program": "VASP 6.6.1, with our DFT code for the band edges and the permittivity, and pydefect 0.10.1 for the correction"}, "notes": ["Charges from +4 to −2 were calculated, in a supercell of 72 atoms whose images lie 9.7 Å apart. There, at one mean-value k-point, away from Γ, VASP relaxed 23 defect structures with PBEsol, and then, with r²SCAN, the best at each charge that the defect held. A relaxation stops, often at its first step in the second functional, once it is predicted to gain under 4 meV more in the first or 8 meV in the second, and that gain is counted. One that runs out of steps may have up to 50 meV left. The size correction (after Kumagai and Oba) uses a static permittivity of 9.8 to 16.8 by axis.", "This Y has no valence electron left to give once the defect's charge is −2, so at 0 and +2 the further holes are on the host's atoms. Only the nearest neighbours are listed, so longer bonds may be left out.", "The remaining notes are on the crystal's structure and ground state.", "In our tests on thirteen oxides of pentavalent V, the gap in r²SCAN was from 13% narrower than the measured one to 30% wider, and more often wider."], "caution": "Some of these results are doubtful; see the notes after them.", "values": {"stable_charges": null, "transition_levels": null}, "structure": {"cell": {"a": 5.781, "b": 8.639, "c": 7.165}, "sites": [["Y", "4a", 0, 0, 0], ["V", "4c", 0, 0.3648, 0.25], ["O", "8f", 0, 0.2555, 0.0582], ["O", "8g", 0.2452, 0.9757, 0.25]], "relaxed_in": "r²SCAN", "starting_structure": "a calculated one from the Open Quantum Materials Database"}, "ground_state": {"method": "r²SCAN", "program": "our DFT code", "energy_above_hull_meV_per_atom": 97, "magnetic_order": "none"}, "notes_on_the_results": {"notes": ["The band edges are HSE06's, by our DFT code, 4.9 eV apart. Aligned by the mean electrostatic potential, HSE06's valence-band top lies 0.68 eV below r²SCAN's, and its conduction-band bottom 0.53 eV above r²SCAN's, whose gap is 3.66 eV with the supercell's settings. Unless it is said below, a deep level stays put while those edges move, so its depth changes by that edge's shift.", "The defect's levels aren't settled, since at a charge of +3 a run didn't finish or didn't settle, and at a charge of +4, +2 and +1 the whole cell rearranged. Started from the same rearrangement, the perfect supercell gains nothing that matters in PBEsol, so the rearrangement is the defect's own, and reaches too far for this cell.", "The study goes on without counting those runs of the defect, so none of the numbers below is settled. That leaves no calculated state at a charge of +4 and +3, though one there may be stable. It may lie far lower, so any formation energy below may be far too high, and any charge beyond those that were calculated is a guess. As the Fermi level rises through the gap, the defect's charge goes from +2 to 0, then −2. (+2/0) lies 1.23 eV above the valence-band top and 3.65 eV below the conduction-band bottom. It takes more than one electron at once (negative U), and there the charge +1 lies 0.40 eV higher. (0/−2) lies 2.82 eV above the valence-band top and 2.06 eV below the conduction-band bottom. It takes more than one electron at once, but there the charge −1 lies 0.02 eV higher with its hole self-trapped (and its self-interaction taken out), so near that a negative U isn't shown.", "At a charge of −2, it has 4 O at 2.06 to 2.14 Å, where V had 4 O at 1.67 to 1.76 Å. At a charge of 0, it has 4 O at 2.09 to 2.23 Å, where V had 4 O at 1.67 to 1.76 Å, and lies 1.1 Å off the site, and one O atom has moved 1.0 Å off its site, and two O have formed a bond of 1.49 Å. At a charge of +2, it has 4 O at 2.05 to 2.25 Å, where V had 4 O at 1.67 to 1.76 Å, and 2 O atoms have moved 1.0 Å away from the defect's site, and two O have formed a bond of 1.48 Å.", "Formation energy, not settled: 3.94 eV with the Fermi level in mid-gap (1.48 eV at the valence-band top and −0.18 eV at the conduction-band bottom), under the conditions of growth that favour the defect most, with chemical potentials, counted from the elements at 0 K, of −8.03 eV for Y and −6.75 eV for V, in equilibrium with O₂ gas at 1000 K and 1 bar and solid Y₂O₃ from the Materials Project. Under the conditions that favour it least, it costs 2.15 eV more. Where the energy is below zero, the defect would form until it had moved the Fermi level.", "At a charge of −1 the defect can capture an electron from the conduction-band bottom, which frees 2.08 eV. Its luminescence isn't settled, since its levels aren't, so these numbers are only for information. The atoms then move, by 3.9 amu^½ Å in mass-weighted distance, and give 1.02 eV to phonons, so the emission peaks at 1.06 eV. Of that relaxation, 0.35 eV is the correction for the cell's size, mostly for the ions' polarisation beyond it. The motion and its forces are only those within the cell. By the forces that set off that motion, the phonons' mean energy is 51 meV, and so the Huang–Rhys factor is 20. That makes the band 0.54 eV wide at half its height in the cold, and 0.62 eV at 300 K. The two states' parabolas cross 0.28 eV up, which is the classical barrier to capture without light. Any error in HSE06's gap passes into these energies. This capture is at the level (−1/−2), 2.80 eV above the valence-band top and 2.08 eV below the conduction-band bottom. That isn't among the levels above, since the state at a charge of −1 misses being stable by 0.02 eV where it comes nearest. In that state the hole traps itself. 77% of its orbital is on one O. The O's 2 bonds to Y, of 2.00 to 2.06 Å, lengthen by between 0.13 and 0.20 Å. The O moves 0.18 Å relative to those neighbours.", "At a charge of +4, +2 and +1 at least one starting structure didn't settle, or rearranged the whole cell, and is left out.", "These further numbers aren't settled. States at a charge of +4, +2 and +1 aren't counted, since the whole cell rearranged. If they are counted, then by r²SCAN's own states, at +4, +2, +1, 0, −1 and −2, without the trapped one, (+4/+2) lies 1.08 eV above the valence-band top, (+2/+1) lies 1.85 eV above the valence-band top and (+1/0) lies 2.32 eV above the valence-band top.", "The remaining notes are on the crystal's structure and ground state.", "The crystal lies 97 meV per atom above another structure of this formula, a measured one (COD 9009764) in space group I4_1/amd."], "on_the_method": {"known_error": "This sort of defect wasn't checked systematically, but donors' levels deeper than 0.1 eV were 0.4 eV from measured ones on average, and anion vacancies' 0.6 eV; formation energies were 0.5 eV off for Schottky and Frenkel pairs, nearly all in halides, and a like calculation of neutral oxygen vacancies was 0.8 eV off."}}, "run_times": {"this_property": ["Our DFT code, r²SCAN single point (12 atoms, 48 k-points): 8 s on 4 vCPUs (Intel Xeon).", "Our DFT code, HSE06 single point with band energies (12 atoms, 32 k-points, bands at 1 k-point): 20 s on 16 vCPUs (AMD EPYC).", "Our DFT code, r²SCAN single point with band energies (12 atoms, 120 k-points, bands at 4 k-points): 14 s on 4 vCPUs (Intel Xeon).", "Our DFT code, r²SCAN DFPT Γ-point phonons, permittivity and Born charges with their ground state (12 atoms, 48 k-points, further k-points of its own for the field's response): 18 s on 16 vCPUs (AMD EPYC).", "pydefect, finite-size charge corrections, 34 runs: 2 to 5 s each on 4 vCPUs, summing to 94 s.", "Its runs, timed or not, include those on the perfect crystal, and any on an element, but not those behind its hull of competing phases."]}}